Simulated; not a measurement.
{"formula": "CuCrHfS4", "space_group": "Cm", "property": "magnetic ground state among collinear orders", "method": {"name": "r²SCAN", "program": "dft", "known_error": "On insulators without a U in our tests, it told rightly whether a magnet has a net moment or is an antiferromagnet in 124 of 135, missed measured ordered moments by 0.4 μB on average, and gave an order to 9 of 22 that really have none. Its competing phases and elements may have used any of our builds. Put on one zero, their energies agreed within 0.13 meV per atom in nine of ten, but about one magnetic run in fifty ended in another state."}, "notes": ["The moments are spins alone, and a site's is that within a sphere whose radius is about 0.4 of its atom's shortest bond.", "A label such as S3 counts that element's sites, in the structure's order.", "The values with spin–orbit coupling rest on a further run, with no atom moved and the spins started along c. All the others leave it out."], "caution": "Some of these results are doubtful; see the notes after them.", "structure": {"cell": {"a": 12.552, "b": 3.58, "c": 6.156, "beta": 98.8}, "sites": [["Cu", "2a", 0, 0, 0], ["Cr", "2a", 0.2177, 0, 0.0653], ["Hf", "2a", 0.712, 0, 0.5598], ["S", "2a", 0.0974, 0, 0.7065], ["S", "2a", 0.3253, 0, 0.4253], ["S", "2a", 0.5968, 0, 0.1838], ["S", "2a", 0.8229, 0, -0.0543]], "relaxed_in": "r²SCAN", "starting_structure": "a calculated one from the Materials Project"}, "values": {"magnetic_order": "antiferromagnetic", "kind_of_order_is_decided_in_this_method": true, "net_moment_μB_per_formula_unit": 0.0, "site_moments_μB": {"Cr": [2.73, -2.73], "S3": [0.03, -0.03], "S4": [0.04, -0.04]}, "with_spin_orbit": {"sizes_of_spin_moments_μB": {"Cr": 2.73}}, "without_it_on_the_same_k_points": {"sizes_of_spin_moments_μB": {"Cr": 2.73}}, "list_of_orders": [{"order": "the ground state's order (spins opposed in none of the Cr–Cr pairs at 3.58 Å, all at 6.16 Å and all at 6.53 Å)", "energy_meV_per_magnetic_atom": -7.5}, {"order": "spins opposed in none of the Cr–Cr pairs at 3.58 Å, all at 6.16 Å and half at 6.53 Å", "energy_meV_per_magnetic_atom": -7.3}, {"order": "spins opposed in none of the Cr–Cr pairs at 3.58 Å, all at 6.16 Å and none at 6.53 Å", "energy_meV_per_magnetic_atom": -7.3}, {"order": "spins opposed in none of the Cr–Cr pairs at 3.58 Å, none at 6.16 Å and all at 6.53 Å", "energy_meV_per_magnetic_atom": -0.1}, {"order": "parallel spins", "energy_meV_per_magnetic_atom": 0}, {"order": "spins opposed in all of the Cr–Cr pairs at 3.58 Å, none at 6.16 Å and half at 6.53 Å", "energy_meV_per_magnetic_atom": 12.8}]}, "ground_state": {"method": "r²SCAN", "program": "dft", "energy_above_hull_meV_per_atom": 53}, "notes_on_the_results": {"notes": ["By their coarse meshes of k-points, the list's energies can be several meV off.", "The crystal's relaxation moved far from the starting structure.", "The crystal lies 53 meV per atom above another structure of this formula, one from the Materials Project in space group Imma.", "Spins are parallel out to 3.58 Å, and opposed in all of the Cr–Cr pairs at 6.16 Å and in all at 6.53 Å.", "This is the lowest state found from 13 collinear starts. The list's distances and energies, per Cr, are from rougher runs with fewer k-points, on the structure relaxed from parallel spins. With the full k-points, and relaxed only where that promised a gain, this state lies 7.4 meV per Cr below parallel spins. Relaxing this order promised next to no gain, so its structure is the one to which the parallel start relaxed. The list leaves out further states, from +4.2 up.", "Without a U, the gap in r²SCAN of a compound with moments on an open d shell can be several times too narrow."]}}